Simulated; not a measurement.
{"formula": "HoYCr2O8", "space_group": "F222", "property": "relaxed structure and formation energy", "method": {"name": "r²SCAN+U (U = 1 eV on Cr)", "program": "our DFT code", "known_error": "On oxides and halides with a U in our tests, it missed measured formation enthalpies by 0.03 eV per atom and volumes by 1% on average. Its competing phases and elements may have used any of our builds. Put on one zero, their energies agreed within 0.13 meV per atom in nine of ten, but about one magnetic run in fifty ended in another state."}, "notes": ["A learned potential took the relaxation's first steps, and DFT finished it. No distortion of lower symmetry was looked for, except any that an order of spins or orbitals brings, so the crystal may be unstable against one.", "The hull is built from a list of measured and predicted phases of these elements, in the same method. Most of those were relaxed by a learned potential and then loosely by DFT, which in a few left the potential's cell as it was.", "The energies of the metals with a U, and of O₂, F₂ and Cl₂, each have a shift that is fitted to measured formation enthalpies.", "A label such as Cr1 counts that element's sites, in the structure's order.", "Our list of phases has no other structure of this formula, so none was compared.", "Ho is calculated as trivalent, with its 4f electrons held in the core, so their moment and levels are left out. Its PAW file is pslibrary's, regenerated with an added f projector that was set by agreement with VASP.", "Holding 4f in the core leaves false steps in formation energy from one lanthanide to the next. In our tests against measurement, and relative to La₂O₃, the sesquioxides in plain r²SCAN are bound too weakly by 0.4 eV for each Pr, 0.25 for Nd and 0.1 for Sm, and too strongly by up to 0.1 for Tb to Er and 0.2 for Tm. Gd's and Lu's, with 4f in the valence, are 0.15 and 0.2 too weak on that scale. The steps are smaller in alloys. The energy above the hull mostly cancels these steps. A frozen 4f shell overstates the lanthanides' contraction. In our r²SCAN tests against measured cells, insulators' volumes were typically 2% too large with Pr or Nd and 1 to 2% too small with Dy to Tm, against 0.5% too large with Y, La or Lu.", "r²SCAN+U can choose the wrong magnetic order, or give one to a crystal that really has none.", "With a U, an order of the d orbitals can distort a crystal far more than it really does."], "caution": "Some of these results are doubtful; see the notes after them.", "structure": {"cell": {"a": 6.228, "b": 10.021, "c": 10.044}, "sites": [["Ho", "4a", 0, 0, 0], ["Y", "4d", 0.25, 0.25, 0.75], ["Cr", "4b", 0, 0, 0.5], ["Cr", "4c", 0.25, 0.25, 0.25], ["O", "16k", 0.0765, 0.1603, 0.1558], ["O", "16k", 0.1752, 0.0939, 0.5886]], "relaxed_in": "r²SCAN+U (U = 1 eV on Cr)", "before_relaxation": {"source": "a calculated one from the Alexandria database", "space_group": "I-4m2", "cell": {"a": 7.204, "c": 6.289}, "sites": [["Ho", "2a", 0, 0, 0], ["Y", "2c", 0, 0.5, 0.25], ["Cr", "2b", 0, 0, 0.5], ["Cr", "2d", 0, 0.5, 0.75], ["O", "8i", 0.1836, 0, 0.6756], ["O", "8i", 0.315, 0, 0.0761]]}}, "values": {"formation_energy_eV_per_atom": -2.806, "energy_above_hull_meV_per_atom": 1, "band_gap_eV": 0.38, "gap_is_direct": false, "least_direct_gap_eV": 0.62, "density_g_per_cm3": 5.15, "volume_Å3_per_atom": 13.06, "magnetic_order_without_4f_moments": "ferromagnetic", "kind_of_order_is_decided_in_this_method": true, "net_moment_without_4f_moments_μB_per_formula_unit": 2.0, "dimensions_of_bonding": 3, "is_polar": false, "nearest_neighbours_Å": {"Cr–O": 1.69, "Ho–O": 2.29, "Y–O": 2.3}, "neighbours": {"Ho": "8 O (4 at 2.29 and 4 at 2.40 Å)", "Y": "8 O (4 at 2.30 and 4 at 2.42 Å)", "Cr1": "4 O at 1.69 Å [CrO₄ tetrahedron, angles 100 to 117°]", "Cr2": "4 O at 1.69 Å [CrO₄ tetrahedron, angles 101 to 116°]", "O1": "1 Cr at 1.69 Å, 1 Ho at 2.29 Å and 1 Y at 2.42 Å", "O2": "1 Cr at 1.69 Å, 1 Y at 2.30 Å and 1 Ho at 2.40 Å"}, "shortest_distances_of_other_pairs_Å": {"Ho–Cr": 3.11, "Y–Cr": 3.11, "Ho–Y": 3.87, "Cr–Cr": 3.87}, "lowest_mixture_of_other_formulas": [{"formula": "Y2Cr3O12", "space_group": "Pba2", "share_of_atoms": 0.354, "formation_energy_eV_per_atom": -2.413, "structure_is_by_analogy": true}, {"formula": "YCrO4", "space_group": "I4_1/amd", "share_of_atoms": 0.25, "formation_energy_eV_per_atom": -2.792, "structure_is_from": "the Materials Project"}, {"formula": "HoCrO3", "space_group": "Pnma", "share_of_atoms": 0.208, "formation_energy_eV_per_atom": -3.269, "structure_is_from": "the Materials Project"}, {"formula": "Ho2CrO6", "space_group": "P2_1/m", "share_of_atoms": 0.188, "formation_energy_eV_per_atom": -3.059, "structure_is_from": "our own calculations"}], "energy_above_that_mixture_meV_per_atom": 1}, "notes_on_the_results": {"notes": ["The crystal's structure is within 0.1 Å of space group I-4m2.", "The crystal's relaxation began in space group I-4m2 with 12 atoms in the primitive cell, and didn't keep that symmetry.", "Through its 8 O, Ho shares edges with 4 Y and 2 Cr, and corners with 4 Cr. Through its 8 O, Y shares edges with 4 Ho and 2 Cr, and corners with 4 Cr. Through its 4 O, Cr1 shares edges with 2 Ho, and corners with 4 Y. Through its 4 O, Cr2 shares edges with 2 Y, and corners with 4 Ho.", "The formation energy is relative to hcp Ho (taken without spin, though weak 5d moments would lower that metal by about 20 meV per atom in r²SCAN with 4f frozen), hcp Y (ferromagnetic in r²SCAN, unlike the real metal; the moments lower that metal by about 40 meV per Y atom), Cr's fitted energy and O₂'s fitted energy.", "Occupations of the d shells' natural orbitals, out of 1 for each spin, with U = 1 eV on Cr: Cr1, majority 0.95, 0.45, 0.43, 0.40, 0.39 and minority 0.38, 0.37, 0.36, 0.32, 0.25; Cr2, majority 0.95, 0.45, 0.43, 0.41, 0.38 and minority 0.38, 0.36 × 2, 0.32, 0.25.", "The electrons with a U may settle in several states, and this is the lowest that a search found in this cell. The orbitals with a U have less symmetry than the starting structure, and the atoms were free to follow.", "The band gap is indirect, from a point near k = (0.44, 0.96, 0) to a point near k = (0, 0.44, 0). Both edges of the gap belong to the majority spin. The least direct gap within one spin lies at a point near k = (0.19, 0.04, 0.7). Here k is in the reciprocal axes of the conventional cell.", "In our tests on oxides of tetravalent or pentavalent Cr, so narrow a gap in r²SCAN with a U was typically a quarter of HSE06's. So it may be several times too narrow, though the only one that we could set against measurement was too wide."]}, "run_times": {"relaxation_and_ground_state": ["The learned potential PET-OMat, first guess at the structure, which DFT may not use (12 atoms): 10 s on 4 vCPUs (AMD EPYC).", "Our DFT code, r²SCAN+U single point, 15 runs (12 atoms): from 9 s (72 k-points, light settings) to 34 s (256 k-points, spin-polarised) on 4 vCPUs (AMD EPYC), summing to 3.4 min.", "Our DFT code, r²SCAN+U single point, 8 runs (24 atoms, spin-polarised, light settings): from 9 s (36 k-points) to 35 s (64 k-points) on 16 vCPUs, summing to 2.4 min.", "Our DFT code, r²SCAN+U search for the lowest filling of the orbitals, 3 runs (12 atoms, 3×3×3 k-mesh, spin-polarised, light settings): 9 to 82 s each on 4 vCPUs (AMD EPYC), summing to 2.4 min.", "Our DFT code, r²SCAN+U relaxation, 6 runs (spin-polarised): from 8 s (12 atoms, 5×5×5 k-mesh, 2 steps) to 56 s (24 atoms, 128 k-points, 5 steps) on 16 vCPUs, summing to 2.1 min.", "Our DFT code, r²SCAN+U single point with band energies, 2 runs (12 atoms, 256 k-points, spin-polarised): 13 s (bands at 62 k-points) and 15 s (bands at 151 k-points) on 16 vCPUs (AMD EPYC).", "Together these used 1.7 vCPU-hours."]}}